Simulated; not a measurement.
{"formula": "ZnMoF6", "space_group": "R-3", "property": "infrared spectrum", "method": {"name": "r²SCAN+U (U = 2.7 eV on Mo), from the harmonic vibrations at Γ and the Born charges, with those charges from Berry phases, and with the electronic permittivity in HSE06", "program": "dft", "known_error": "In our tests of r²SCAN on 200 measured infrared and Raman lines of 41 crystals, half of the frequencies were within 1.6% and nine in ten within 7%, soft ones worst, but no intensity was compared with a measurement; none of those tests was on a magnet."}, "notes": ["In our tests HSE06's electronic permittivity was 5% below the measured one in MnO, and 7 to 25% below PBEsol+U's in four oxides.", "By symmetry, the optical modes are 3Ag + 3Eg, seen in Raman spectra alone; and 4Au + 4Eu, seen in infrared spectra alone.", "Only a few kinds of bond are examined in naming a mode's motion, so it may also stretch others.", "The lines are at their harmonic, transverse frequencies. Stability away from Γ wasn't calculated. Intensities are areas, averaged over directions and for a mole of the formula as it's written. A relative one has the largest as 100, and is null where symmetry forbids the line. Brackets give the direction of the field that is absorbed. Only the main shares of the kinetic energy are given.", "The remaining notes are on the crystal's structure and ground state.", "The gap in r²SCAN+U may be too narrow, but a U on Mo or W can also open a gap in a crystal that is really a metal.", "r²SCAN+U can choose the wrong magnetic order, or give one to a crystal that really has none."], "caution": "The crystal's structure or ground state is in some doubt; see the notes after the results.", "values": {"infrared_active_lines": 8, "strongest_line_cm-1": 518, "its_intensity_km_per_mol": 1315, "total_intensity_km_per_mol": 2771, "highest_polar_longitudinal_frequency_cm-1": 671, "lines": [{"frequency_cm-1": 118, "symmetry": "Eg", "relative_intensity": null, "raman_active": true, "kinetic_energy": "F 100%"}, {"frequency_cm-1": 133, "symmetry": "Eu (⊥ c)", "relative_intensity": 12, "raman_active": false, "kinetic_energy": "F 84%"}, {"frequency_cm-1": 175, "symmetry": "Au (∥ c)", "relative_intensity": 12, "raman_active": false, "kinetic_energy": "Zn 51%, F 49%"}, {"frequency_cm-1": 192, "symmetry": "Eu (⊥ c)", "relative_intensity": 7, "raman_active": false, "kinetic_energy": "Zn 45%, F 35%, Mo 20%"}, {"frequency_cm-1": 197, "symmetry": "Eg", "relative_intensity": null, "raman_active": true, "kinetic_energy": "F 100%", "motion": "stretches Zn–F"}, {"frequency_cm-1": 214, "symmetry": "Au (∥ c)", "relative_intensity": 4, "raman_active": false, "kinetic_energy": "F 77%, Mo 23%"}, {"frequency_cm-1": 219, "symmetry": "Ag", "relative_intensity": null, "raman_active": true, "kinetic_energy": "F 100%"}, {"frequency_cm-1": 248, "symmetry": "Ag", "relative_intensity": null, "raman_active": true, "kinetic_energy": "F 100%"}, {"frequency_cm-1": 319, "symmetry": "Eu (⊥ c)", "relative_intensity": 15, "raman_active": false, "kinetic_energy": "F 61%, Mo 21%, Zn 18%", "motion": "stretches Zn–F"}, {"frequency_cm-1": 321, "symmetry": "Au (∥ c)", "relative_intensity": 2, "raman_active": false, "kinetic_energy": "F 59%, Zn 26%, Mo 16%", "motion": "stretches Zn–F"}, {"frequency_cm-1": 333, "symmetry": "Eg", "relative_intensity": null, "raman_active": true, "kinetic_energy": "F 100%", "motion": "stretches Mo–F"}, {"frequency_cm-1": 518, "symmetry": "Eu (⊥ c)", "relative_intensity": 100, "raman_active": false, "kinetic_energy": "F 78%, Mo 22%", "motion": "stretches Mo–F"}, {"frequency_cm-1": 532, "symmetry": "Au (∥ c)", "relative_intensity": 58, "raman_active": false, "kinetic_energy": "F 74%, Mo 26%", "motion": "stretches Mo–F"}, {"frequency_cm-1": 640, "symmetry": "Ag", "relative_intensity": null, "raman_active": true, "kinetic_energy": "F 100%", "motion": "stretches Mo–F and Zn–F"}]}, "structure": {"cell": {"a": 5.077, "c": 14.115}, "sites": [["Zn", "3a", 0, 0, 0], ["Mo", "3b", 0, 0, 0.5], ["F", "18f", 0.0075, 0.3733, 0.2498]], "relaxed_in": "r²SCAN+U (U = 2.7 eV on Mo)", "starting_structure": "a calculated one from the Materials Project"}, "ground_state": {"method": "r²SCAN+U", "program": "dft", "energy_above_hull_meV_per_atom": 0, "magnetic_order": "ferromagnetic", "kind_of_order_is_decided_in_this_method": false}, "notes_on_the_results": {"notes": ["The Born charges, as means over directions and each element's atoms, are 2.60 for Zn, 4.46 for Mo and −1.18 for F. A line's dipole needn't follow from the mean Born charges, since their principal values run from −2.29 to −0.60 for F.", "The remaining notes are on the crystal's structure and ground state.", "The magnetic order is undecided, since the lowest states are too close to rank with confidence.", "The gap depends on the order: in r²SCAN+U and on the same k-points, another state, with opposed spins and no net moment, has a gap that is 0.05 eV wider."]}, "run_times": {"this_property": ["r²SCAN+U finite-difference Γ-point phonons with their ground state (8 atoms, 162 k-points, spin-polarised): 70 s on 16 vCPUs (AMD EPYC).", "r²SCAN+U single point with Berry-phase polarisation (8 atoms, 6×6×6 k-mesh, spin-polarised): 10 s on 4 vCPUs (AMD EPYC).", "r²SCAN+U single point with Berry-phase polarisation, 8 runs (8 atoms, 6×6×6 k-mesh, spin-polarised): 13 to 32 s each on 16 vCPUs (AMD EPYC), summing to 2.7 min.", "HSE06 single point (8 atoms, 50 k-points, spin-polarised): 34 s on 16 vCPUs (AMD EPYC).", "HSE06 DFPT permittivity and Born charges with their ground state (8 atoms, 50 k-points, further k-points of its own for the field's response, spin-polarised): 83 s on 16 vCPUs (AMD EPYC).", "Together these used 94 vCPU-minutes."]}}